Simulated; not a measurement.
{"formula": "LiCoUS3", "space_group": "P2_1/m", "property": "effective masses", "method": {"name": "r²SCAN without spin–orbit coupling or phonons, as the bare bands' conductivity masses, averaged over each edge's carriers at 300 K", "program": "The DFT code and BoltzTraP2 26.3.1"}, "notes": ["A carrier's mass is the harmonic mean over directions.", "The distance to the next band is the least at one k-point, among the states within 0.1 eV of the edge.", "The moments are held in their order, which a real crystal may have lost at 300 K. Another order, even of nearly the same energy, can halve or double a heavy mass.", "Values are capped at 50 mₑ. A heavier mass is only rough, and the interpolation's noise can make it far too light.", "In reality an actinide's 5f bands are much changed by spin–orbit coupling and by correlation, which are left out, so the figures for any edge that is made of them are only a rough guide.", "The remaining notes are on the crystal's structure and ground state.", "A partly filled 5f shell has several states in r²SCAN, and a calculation can end in one that is up to 0.1 eV per atom above the lowest, with another gap and another ranking of the magnetic orders.", "The ground state's moments on uranium are the spins alone, without the orbital moments that spin–orbit coupling brings. The real moments on uranium, and their order, may be quite different, or they may vanish.", "r²SCAN puts the filled 5f levels of uranium too high and the empty ones too low, so the real gap may be much wider than r²SCAN's.", "r²SCAN can choose the wrong magnetic order, or give one to a crystal that really has none.", "r²SCAN puts the magnetic metals Cr, Fe and Co too low in energy beside many of their compounds, so this crystal's energy above the hull may be too high."], "caution": "Some of these results are doubtful; see the notes after them.", "values": {"electron_mass_mₑ": 13, "electron_masses_by_direction_mₑ": {"along b": 4.3, "at 5° from a": "over 50", "at 5° from the normal to the ab plane": "over 50"}, "electron_density_of_states_mass_mₑ": 9.3, "effective_density_of_conduction_states_at_300_K_per_cm3": 7.1e+20, "distance_to_the_next_conduction_band_of_its_spin_eV": 0.2, "hole_mass_mₑ": 5.7, "hole_masses_by_direction_mₑ": {"along b": 2.0, "along a": 41, "normal to the ab plane": "over 50"}, "hole_density_of_states_mass_mₑ": 6.3, "effective_density_of_valence_states_at_300_K_per_cm3": 4e+20, "distance_to_the_next_valence_band_of_its_spin_eV": 0.12}, "structure": {"cell": {"a": 7.656, "b": 3.732, "c": 8.135, "beta": 102.91}, "sites": [["Li", "2e", 0.1512, 0.25, 0.1515], ["Co", "2e", 0.5685, 0.25, 0.5723], ["U", "2e", 0.6894, 0.25, 0.2335], ["S", "2e", 0.0846, 0.25, 0.8375], ["S", "2e", 0.2673, 0.25, 0.4869], ["S", "2e", 0.5855, 0.25, 0.86]], "relaxed_in": "r²SCAN", "starting_structure": "a calculated one from the Alexandria database"}, "ground_state": {"method": "r²SCAN", "program": "dft", "energy_above_hull_meV_per_atom": 55, "magnetic_order": "antiferromagnetic"}, "notes_on_the_results": {"notes": ["Electrons: 4.28 mₑ along b, 1600 at 5° from a and 7300 at 5° from the normal to the ab plane, with a harmonic mean of 12.8. Their density-of-states mass, with all bands and valleys, is 9.32 mₑ. At the edge's own wavevector, the next band of its spin lies 0.44 eV higher. Among the states within 0.1 eV of the edge, that vertical distance falls to about 0.20 eV.", "Holes: 1.99 mₑ along b, 41.4 along a and 14000 normal to the ab plane, with a harmonic mean of 5.69. Their density-of-states mass, with all bands and valleys, is 6.32 mₑ. At the edge's own wavevector, the next band of its spin lies 0.16 eV lower. Among the states within 0.1 eV of the edge, that vertical distance falls to about 0.12 eV.", "HSE06 puts a band edge in another valley, so the masses may differ from these.", "The gap of these bands, 0.31 eV, is well under HSE06's, 1.04, so their edges may be other states than the real ones, or have other shapes.", "The real crystal may be a metal, without these band edges.", "The magnetic cell is twice as large as the crystal's primitive cell. That folds the bands, so the next band can be the same one, brought from another wavevector."], "on_the_method": {"known_error": "We have no test on magnets or on bands as narrow as its electrons' and holes', whose masses depend strongly on the functional, and whose real carriers often hop as small polarons."}}, "run_times": {"this_property": ["r²SCAN single point with band energies, 5 runs (24 atoms, 100 k-points, spin-polarised): from 43 s (bands at 2 k-points) to 3.4 min (bands at 320 k-points) on 16 vCPUs (Intel Xeon), summing to 9.4 min.", "BoltzTraP2, band interpolation and Boltzmann transport (24 atoms, 22 bands, 154 irreducible k-points): 7 s on 4 vCPUs (AMD EPYC).", "Together these used 2.5 vCPU-hours."]}}